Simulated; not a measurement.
{"material": "amorphous As₂₄Te₇₆", "nominal_atomic_percent": {"As": 24.0, "Te": 76.0}, "how_its_cells_were_made": "A learned potential (a NEP) cooled 6 melts of about 100 atoms (starting temperature 1200 K) at 0.7 K/ps, under 0.3 GPa, and another, PET-MAD, annealed them. VASP, in r²SCAN+rVV10 without spin, then relaxed each glass's atoms and volume at 0 K. The melts were cooled under a load, which was chosen to bring six trial glasses near their measured densities. So fast a quench leaves more disorder than a real glass has, and the composition may really crystallise or unmix.", "cell": "Number 5 of 6. One cell's values scatter about the glass's.", "atoms_in_the_cell": {"As": 24, "Te": 76}, "structure": {"method": "A learned potential's quench, last relaxed in r²SCAN+rVV10 by our DFT code.", "cubic_cell_side_angstrom": 15.134, "positions_angstrom": {"As": [[3.5, 2.85, 0.66], [4.73, 10.4, 9.56], [9.56, 13.03, 3.1], [8.31, 11.97, 11.75], [6.31, 5.54, 0.74], [12.29, 10.15, 6.86], [9.3, 12.39, 0.21], [1.44, 8.36, 13.44], [7.86, 9.9, 10.45], [9.39, 2.93, 0.39], [11.81, 3.69, 6.15], [2.26, 10.92, 9.63], [14.59, 4.48, 8.87], [3.29, 2.72, 3.15], [11.47, 11.42, 14.49], [5.71, 11.13, 7.37], [3.73, 0.29, 2.88], [3.8, 5.34, 0.53], [11.17, 5.76, 13.92], [1.31, 0.98, 13.3], [2.38, 0.85, 6.93], [5.59, 8.9, 6.11], [2.05, 12.3, 11.7], [4.3, 11.99, 12.78]], "Te": [[1.31, 9.33, 6.49], [11.28, 10.21, 3.46], [3.74, 8.81, 14.74], [6.6, 5.43, 3.4], [2.38, 12.71, 0.58], [10.75, 14.75, 11.54], [2.03, 8.06, 10.88], [9.12, 3.77, 6.21], [7.65, 10.85, 14.02], [10.15, 2.36, 11.9], [6.27, 6.54, 9.03], [0.36, 4.66, 5.92], [8.44, 3.01, 8.69], [12.47, 4.45, 2.58], [2.07, 13.22, 8.33], [11.15, 11.58, 11.9], [7.36, 9.5, 2.51], [14.66, 4.66, 11.61], [12.16, 3.35, 13.56], [9.7, 1.96, 2.82], [14.09, 9.51, 5.02], [12.66, 8.58, 1.49], [0.96, 2.98, 15.01], [0.74, 6.75, 2.48], [6.76, 3.07, 0.03], [3.42, 6.2, 2.99], [12.27, 14.76, 14.56], [7.67, 7.43, 6.76], [9.11, 14.69, 14.2], [13.6, 12.47, 2.71], [4.56, 2.11, 10.82], [5.56, 12.71, 10.59], [5.47, 8.29, 12.66], [9.12, 6.17, 10.18], [12.05, 3.86, 8.78], [3.47, 10.01, 3.44], [14.99, 14.09, 14.15], [12.17, 6.1, 5.05], [14.97, 0.68, 5.13], [8.21, 11.23, 8.2], [5.85, 2.83, 3.9], [13.54, 7.16, 11.94], [13.63, 6.19, 14.81], [8.57, 0.07, 8.66], [6.38, 0.58, 12.24], [4.71, 12.09, 1.93], [11.7, 7.62, 7.68], [1.0, 2.27, 9.41], [4.23, 14.78, 5.38], [5.27, 5.54, 12.22], [4.91, 1.27, 8.17], [9.83, 5.42, 1.13], [13.81, 10.65, 9.0], [7.43, 11.66, 4.2], [4.57, 14.33, 13.99], [10.56, 8.97, 14.88], [0.4, 10.73, 13.05], [9.35, 8.07, 3.77], [12.08, 14.81, 2.25], [11.34, 14.69, 8.57], [7.98, 14.94, 5.93], [10.63, 14.01, 5.52], [0.07, 3.81, 3.24], [14.15, 7.57, 8.99], [10.11, 8.74, 11.07], [14.63, 1.04, 11.39], [2.51, 11.72, 5.7], [14.33, 13.47, 8.77], [3.95, 7.42, 7.52], [7.84, 15.0, 2.58], [2.79, 3.49, 6.63], [1.24, 9.63, 1.85], [13.93, 13.28, 5.49], [8.06, 4.95, 12.41], [1.3, 14.56, 2.6], [2.35, 5.31, 10.83]]}}, "density": {"method": "The volume that VASP's r²SCAN+rVV10 gave after the learned potential's quench.", "known_error": "It was about 4% under the measured density in 32 chalcogenide glasses and films.", "g_per_cm3": 5.51}, "thermal_conductivity": {"method": "Calculated by the harmonic theory of Allen and Feldman, in r²SCAN+rVV10 without spin, by our plane-wave PAW DFT code. That relaxed the cell's atoms again at its volume, to 0.003 eV/Å, and found its force constants by perturbation theory, at 300 eV and Γ. They were interpolated to 4×4×4 wavevectors. The long-ranged forces of the Born charges are left out in this cell, and the levels there are smeared by 0.05 eV. A mode's diffusivity sums its couplings to the others by the heat flux, and we gave that sum's delta function a Gaussian's standard deviation of 0.27 meV, which is four spacings of the lower half of the modes. The modes have Bose–Einstein statistics, and the structure is frozen at every temperature. Anharmonicity, the long free paths of sound waves, any electrons' heat and a film's interfaces are left out.", "known_error": "It usually reads low, and it failed its check on changes. For about 35 chalcogenide glasses and films at room temperature, it gave a median of about 0.75 of the measured value, and 0.6 to 1.15 for eight in ten. Most bulk selenides read about 0.7, as did Ge₂Sb₂Te₅, the best-measured film, while one laboratory's films and two Te-rich glasses mostly read high. It followed the changes among bulk Ge–Ga–Se glasses, but among like tellurides it did worse than assuming none. Other temperatures are unchecked, and many such glasses soften or crystallise below 600 K.", "at_300_k_w_per_m_k": 0.133, "along_x_y_and_z_at_300_k_w_per_m_k": [0.121, 0.133, 0.147], "by_temperature_w_per_m_k": {"100 K": 0.127, "150 K": 0.131, "200 K": 0.132, "250 K": 0.133, "300 K": 0.133, "400 K": 0.134, "500 K": 0.134, "600 K": 0.134}, "notes_on_the_results": {"cautions": ["Its response to a field was very uneven, or off by over 10% by the program's estimate, so it was run again without the field."]}}, "run_times": ["r²SCAN+rVV10 relaxation, perturbation theory with a field and Allen–Feldman sums in our DFT code (100 atoms): 3,838 s on 16 vCPUs (AMD EPYC).", "r²SCAN+rVV10 relaxation, perturbation theory and Allen–Feldman sums in our DFT code (100 atoms): 3,176 s on 16 vCPUs (AMD EPYC)."]}